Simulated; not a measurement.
{"subject": "A step of wet etching: the Ge–Si bond of GeH(OH)₂–SiH₃, attacked in water by HF with H₃O⁺, with 3 further water molecules", "context": "The cluster is a free molecule that stands for one site of SiGe, with no lattice to hold it. The etchant is met in acidified HF. Clusters and etchants are crossed systematically, so this needn't be a workable etch, and one step's rate isn't a film's etch rate.", "cluster_smiles": "[OH][GeH:1]([OH])[SiH3:2]", "etchant_smiles": "[FH:3].[OH3+]", "numbered_atoms": "1 is the centre, 2 leaves it, and 3 or an atom like it attacks. Protons on N, O, S and halogens are free to move, so the names are of the starting forms.", "total_charge": 1, "method": {"search": "A learned potential (OrbMol-v2), with a correction for the solvent that we fitted to DFT, searched at random for the complexes, intermediates and saddles, with protons passing directly or by way of the other molecules. It kept only paths on which the named etchant breaks the named bond, though a water may bind the centre too, and which leave the cluster's other bonds whole. So an attack by another of the molecules, on another bond or on a capping group may be faster. Most of that search ran on a quicker network that we taught to copy the potential, which then refined the lowest. All structures are closed shells, so no path by way of radicals, or of the solid's own electrons and holes, was searched.", "structures_and_vibrations": "B3LYP-D4 in PySCF, in a C-PCM continuum of water with SMD's radii (but at least 2 Å for metals), then converged the lowest candidates, followed each saddle downhill to both its ends by relaxations in short steps, and gave the vibrations, by differences of its forces. Its basis is def2-SVP on H to F, and def2-TZVP on heavier atoms without the main groups' f functions, with diffuse functions on N, chalcogens and halogens. Every structure, vibration and energy here is from DFT or beyond. ", "energies": "Final energies are single points by PySCF, in the def2-TZVPD basis with density fitting, in SMD's continuum of water at 25 °C, with SMD18's radii for Br and I and at least 2 Å for each metal. Elements past Kr have def2's scalar-relativistic core potentials, and there is no other relativity, no spin–orbit coupling and no counterpoise correction. The second continuum is C-PCM, with 1.2 times the van der Waals radii (1.32 Å for H, and at least 2.4 Å for metals) and no surface tensions. The values in a vacuum are on the same structures. There most ions with two or more negative charges don't bind their last electrons, which only the basis holds in. CCSD(T) is a composite estimate of its basis limit in a vacuum, with ωB97M-V's solvation energy added: Hartree–Fock in quadruple zeta, MP2's correlation extrapolated from triple and quadruple zeta (both by PySCF), and Psi4's DLPNO-CCSD(T) less its local MP2 in triple zeta, with its normal cut-offs, but for a tight one on pairs and looser ones on triples. The bases are jun-cc-pV(n+d)Z for H, B to F and Al to Cl, cc-pwCVnZ for the d block, and aug-cc-pwCVnZ less its highest diffuse shell for the heavier p block, with core potentials from Cu on. The d block's outer cores and the heavier p block's d shells are correlated, and other cores are frozen. On 14 small reactions of ours, the local approximation was 0.014 eV (0.6% of their mean size) from canonical CCSD(T) on average, and at most 0.04 eV (3%), and bound every complex a little too weakly.", "charges_and_bond_orders": "Charges, Wiberg's bond orders (both in intrinsic atomic orbitals) and frontier levels are ωB97M-V's in SMD. Atoms are numbered by their lines in that point's own structure, and angles are in degrees.", "free_energies": "A free energy adds to each method's energy the zero-point and thermal terms of a rigid rotor and harmonic oscillator, with Grimme's free-rotor entropy for soft modes, at 1 mol/L. Each state is the lowest arrangement that was found for it, with no symmetry number or entropy of conformers, so values are for one bond. Changes of conformer and of hydrogen bonds, the moves of protons away from an intermediate's centre or within the reactants' and products' complexes, and a metal's uptake of water are all taken to be fast.", "barriers_and_rates": "The barrier is the largest rise in free energy along the path, from the separate reactants, their complex, or any intermediate that is reached before that rise's top. B3LYP-D4, with estimated thermal terms, judges which minima off the path are so reached. But where such a minimum seemed deep enough to raise the barrier, and its way in lay within about 30 kJ/mol of that top, ωB97M-V at 25 °C settles it for all methods. Every method's barrier is along the path that is lowest by ωB97M-V, which needn't be its own lowest. Rates are Eyring's, with no tunnelling or recrossing. The continuum is that of pure water at 25 °C at every temperature, which is a rough stand-in for a hot or concentrated bath, and its own entropy is counted in the energy. Bringing molecules together costs a gas's entropy here, so a barrier from the separate reactants probably grows too fast with temperature, by roughly 15 kJ/mol in 100 K, and these rates give no reliable activation energy."}, "known_errors": "These calculations missed their check against measurements, in every method. On 31 measured rates of molecules in water, ωB97M-V's barriers are 13 kJ/mol (17%) off on average, which is over a hundredfold in rate. It orders 49 of 53 clearly different pairs of molecules' rates rightly, but its differences are about as far off as the measured ones are large. Against 19 etch rates of Si, Ge and their compounds, each taken as one site's barrier, it's 27 kJ/mol (30%) off, and orders only 16 of 21 clear pairs rightly, so it doesn't predict selectivities. Its 22 activation energies are 30 kJ/mol (51%) too low on average. No molecule tested an oxidation, fluoride's attack on Si, or any bond of Si or Ge but Si–O, and nothing tested HfO₂, ZrO₂, a low-k film or any III–V compound but AlN. For bonds of Ge, ωB97M-V rightly makes SiGe slower than Si in TMAH, but with a barrier 40 kJ/mol (46%) too high. That of Ge in H₂O₂ is 57 (83%) too high, which wrongly makes it slower than Si there, though it really etches far faster. In our own tests, three new searches in place of the one, with an earlier and less thorough way of following them up, moved 102 barriers by 4 kJ/mol (6%) on average, 13 of them by over 10, and by at most 26. Converging and vibrating the structures again in a triple-zeta basis on every atom moved 21 smaller cases' barriers by 1.2 kJ/mol (1.4%) on average, and by at most 4. The forces leave out the grid's response. Adding it, on a finer grid, moved 34 structures' free energies by 0.3 kJ/mol on average (0.4% of a typical barrier), and by at most 3.", "separate_reactants": {"about": "The zero of every level is the cluster alone at 1 mol/L, and the etchant together with its waters at 1 mol/L, each in the continuum. That leaves out the coming together of HF and H₃O⁺ from a dilute bath, whose free energy is +21 kJ/mol by ωB97M-V at 1 mol/L, from three waters round each.", "cluster": {"centre": "Ge2", "centre's_charge": 1.02, "centre's_neighbours": [{"atoms": "Ge2–Si4", "group": "SiH₃, which leaves", "length_ang": 2.389, "bond_order": 0.96, "charge": 0.44}, {"atoms": "Ge2–O1", "group": "OH", "length_ang": 1.821, "bond_order": 0.75, "charge": -0.89, "hydrogen_bonds_accepted": 0, "angle_from_the_leaving_atom": 106}, {"atoms": "Ge2–O3", "group": "OH", "length_ang": 1.821, "bond_order": 0.75, "charge": -0.89, "hydrogen_bonds_accepted": 0, "angle_from_the_leaving_atom": 106}, {"atoms": "Ge2–H6", "group": "H", "length_ang": 1.54, "bond_order": 0.91, "charge": -0.11, "angle_from_the_leaving_atom": 122}], "highest_filled_eV": -10.414, "lowest_empty_eV": 0.973}, "etchant_with_its_waters": {"molecules": "HF + H₃O⁺ + 3 H₂O", "highest_filled_eV": -12.274, "imaginary_modes_counted_as_real_per_cm": ["30i"]}}, "mechanism": "associative: the centre takes a new group, and the bond breaks afterwards", "lowest_path_found": [{"point": "the reactants' complex", "molecules": "GeSiH₆O₂ + HF + H₃O⁺ + 3 H₂O", "free_energy_at_25_C_kJ_per_mol": {"ωB97M-V": 9.4, "PBE0-D3(BJ)": 5.1, "r²SCAN-D4": 8.4, "LC-ωPBE-D3(BJ)": 10.4, "ωB97M-V in C-PCM": 7.1}, "energy_without_thermal_terms_by_ωB97M-V_kJ_per_mol": -56.4, "centre": "Ge2", "centre's_charge": 1.0, "centre's_neighbours": [{"atoms": "Ge2–Si4", "group": "SiH₃, which leaves", "length_ang": 2.397, "bond_order": 0.95, "charge": 0.45}, {"atoms": "Ge2–O1", "group": "OH", "length_ang": 1.839, "bond_order": 0.7, "charge": -0.81, "hydrogen_bonds_accepted": 1, "angle_from_the_leaving_atom": 106}, {"atoms": "Ge2–O3", "group": "OH", "length_ang": 1.831, "bond_order": 0.71, "charge": -0.8, "hydrogen_bonds_accepted": 1, "angle_from_the_leaving_atom": 111}, {"atoms": "Ge2–H11", "group": "H", "length_ang": 1.532, "bond_order": 0.93, "charge": -0.07, "angle_from_the_leaving_atom": 124}]}, {"point": "saddle 1", "what": "Between the two ends of its descents, Ge2–F5 forms, H16 moves from F5 to O7 and H18 moves from O7 to O1.", "unstable_mode_per_cm": "170i", "that_mode_mostly_changes": ["F5–H16", "Ge2–F5", "O7–H16"], "free_energy_at_25_C_kJ_per_mol": {"ωB97M-V": 29.8, "PBE0-D3(BJ)": 35.1, "r²SCAN-D4": 31.6, "LC-ωPBE-D3(BJ)": 35.9, "ωB97M-V in C-PCM": 25.7}, "energy_without_thermal_terms_by_ωB97M-V_kJ_per_mol": -29.7, "centre": "Ge2", "centre's_charge": 0.99, "centre's_neighbours": [{"atoms": "Ge2–Si4", "group": "SiH₃, which leaves", "length_ang": 2.388, "bond_order": 0.94, "charge": 0.45}, {"atoms": "Ge2–O1", "group": "OH", "length_ang": 1.818, "bond_order": 0.76, "charge": -0.83, "hydrogen_bonds_accepted": 1, "angle_from_the_leaving_atom": 116}, {"atoms": "Ge2–O3", "group": "OH₂", "length_ang": 2.026, "bond_order": 0.43, "charge": -0.7, "hydrogen_bonds_accepted": 0, "angle_from_the_leaving_atom": 101}, {"atoms": "Ge2–F5", "group": "F", "length_ang": 2.244, "bond_order": 0.23, "charge": -0.6, "hydrogen_bonds_accepted": 1, "angle_from_the_leaving_atom": 82}, {"atoms": "Ge2–H11", "group": "H", "length_ang": 1.523, "bond_order": 0.93, "charge": -0.07, "angle_from_the_leaving_atom": 131}], "other_changing_bonds": [{"atoms": "F5–H16", "length_ang": 1.24, "bond_order": 0.32}, {"atoms": "O7–H16", "length_ang": 1.128, "bond_order": 0.5}], "other_imaginary_modes_counted_as_real_per_cm": ["36i"]}, {"point": "intermediate 1", "what": "an adduct", "molecules": "GeSiH₈O₂F⁺ + 4 H₂O", "free_energy_at_25_C_kJ_per_mol": {"ωB97M-V": -1.0, "PBE0-D3(BJ)": 6.6, "r²SCAN-D4": 5.9, "LC-ωPBE-D3(BJ)": 7.8, "ωB97M-V in C-PCM": -8.6}, "energy_without_thermal_terms_by_ωB97M-V_kJ_per_mol": -68.6, "centre": "Ge2", "centre's_charge": 1.05, "centre's_neighbours": [{"atoms": "Ge2–Si4", "group": "SiH₃, which leaves", "length_ang": 2.389, "bond_order": 0.94, "charge": 0.46}, {"atoms": "Ge2–O1", "group": "OH₂", "length_ang": 2.41, "bond_order": 0.2, "charge": -0.75, "hydrogen_bonds_accepted": 0, "angle_from_the_leaving_atom": 80}, {"atoms": "Ge2–O3", "group": "OH₂", "length_ang": 1.882, "bond_order": 0.6, "charge": -0.69, "hydrogen_bonds_accepted": 0, "angle_from_the_leaving_atom": 114}, {"atoms": "Ge2–F5", "group": "F", "length_ang": 1.836, "bond_order": 0.54, "charge": -0.63, "hydrogen_bonds_accepted": 0, "angle_from_the_leaving_atom": 101}, {"atoms": "Ge2–H11", "group": "H", "length_ang": 1.524, "bond_order": 0.93, "charge": -0.07, "angle_from_the_leaving_atom": 133}]}, {"point": "saddle 2", "what": "Between the two ends of its descents, Ge2–Si4 breaks, H17 moves from O3 to O6, H20 moves from O7 to Si4, H21 moves from O6 to O7 and H24 moves from O1 to O8.", "unstable_mode_per_cm": "190i", "that_mode_mostly_changes": ["Si4–H20", "O7–H20"], "free_energy_at_25_C_kJ_per_mol": {"ωB97M-V": 175.1, "PBE0-D3(BJ)": 167.8, "r²SCAN-D4": 161.1, "LC-ωPBE-D3(BJ)": 184.9, "ωB97M-V in C-PCM": 188.1}, "energy_without_thermal_terms_by_ωB97M-V_kJ_per_mol": 113.3, "centre": "Ge2", "centre's_charge": 1.49, "centre's_neighbours": [{"atoms": "Ge2–Si4", "group": "SiH₃, which leaves", "length_ang": 3.195, "bond_order": 0.2, "charge": -0.14}, {"atoms": "Ge2–O1", "group": "OH", "length_ang": 1.801, "bond_order": 0.72, "charge": -0.8, "hydrogen_bonds_accepted": 1, "angle_from_the_leaving_atom": 91}, {"atoms": "Ge2–O3", "group": "OH", "length_ang": 1.796, "bond_order": 0.74, "charge": -0.82, "hydrogen_bonds_accepted": 1, "angle_from_the_leaving_atom": 89}, {"atoms": "Ge2–F5", "group": "F", "length_ang": 1.789, "bond_order": 0.59, "charge": -0.6, "hydrogen_bonds_accepted": 0, "angle_from_the_leaving_atom": 171}, {"atoms": "Ge2–H11", "group": "H", "length_ang": 1.521, "bond_order": 0.87, "charge": -0.07, "angle_from_the_leaving_atom": 67}], "other_changing_bonds": [{"atoms": "O1–H24", "length_ang": 1.535, "bond_order": 0.17}, {"atoms": "Si4–H20", "length_ang": 2.1, "bond_order": 0.3}, {"atoms": "O6–H21", "length_ang": 1.51, "bond_order": 0.2}, {"atoms": "O7–H20", "length_ang": 1.085, "bond_order": 0.56}, {"atoms": "O7–H21", "length_ang": 1.039, "bond_order": 0.63}, {"atoms": "O8–H24", "length_ang": 1.025, "bond_order": 0.65}]}, {"point": "the products' complex", "molecules": "GeH₃O₂F + SiH₄ + H₃O⁺ + 3 H₂O", "free_energy_at_25_C_kJ_per_mol": {"ωB97M-V": -17.8, "PBE0-D3(BJ)": -1.9, "r²SCAN-D4": -9.8, "LC-ωPBE-D3(BJ)": -8.0, "ωB97M-V in C-PCM": -12.6}, "energy_without_thermal_terms_by_ωB97M-V_kJ_per_mol": -77.6, "centre": "Ge2", "centre's_charge": 1.58, "centre's_neighbours": [{"atoms": "Ge2–Si4", "group": "SiH₄, which leaves", "length_ang": 4.183, "bond_order": 0, "charge": 0.57}, {"atoms": "Ge2–O1", "group": "OH", "length_ang": 1.792, "bond_order": 0.73, "charge": -0.81, "hydrogen_bonds_accepted": 1}, {"atoms": "Ge2–O3", "group": "OH", "length_ang": 1.766, "bond_order": 0.82, "charge": -0.84, "hydrogen_bonds_accepted": 1}, {"atoms": "Ge2–F5", "group": "F", "length_ang": 1.775, "bond_order": 0.62, "charge": -0.58, "hydrogen_bonds_accepted": 0}, {"atoms": "Ge2–H11", "group": "H", "length_ang": 1.514, "bond_order": 0.9, "charge": -0.06}]}], "barrier": {"at_25_C_kJ_per_mol": {"ωB97M-V": 177.7, "PBE0-D3(BJ)": 167.8, "r²SCAN-D4": 161.1, "LC-ωPBE-D3(BJ)": 184.9, "ωB97M-V in C-PCM": 196.6}, "range_over_the_methods_kJ_per_mol": 35.5, "that_range_as_percent_of_ωB97M-V's_barrier": 20, "by_ωB97M-V_it_runs": "from intermediate 2, a side well that is reached more easily than that top, to saddle 2", "its_parts_by_ωB97M-V_kJ_per_mol": {"energy_in_a_vacuum": 258.1, "the_continuum": -72.4, "zero_point_energy": -11.5, "thermal_enthalpy": -4.6, "minus_T_times_entropy": 8.0}, "the_same_rise_by_the_structures'_B3LYP-D4_kJ_per_mol": 188.6}, "rates": [{"celsius": 25, "barrier_by_ωB97M-V_kJ_per_mol": 177.7, "log10_of_the_rate_per_second_with_1_mol_per_L_of_etchant_with_its_parts_together": {"ωB97M-V": -18.3, "PBE0-D3(BJ)": -16.6, "r²SCAN-D4": -15.4, "LC-ωPBE-D3(BJ)": -19.6, "ωB97M-V in C-PCM": -21.7}}, {"celsius": 80, "barrier_by_ωB97M-V_kJ_per_mol": 185.9, "log10_of_the_rate_per_second_with_1_mol_per_L_of_etchant_with_its_parts_together": {"ωB97M-V": -14.6, "PBE0-D3(BJ)": -13.6, "r²SCAN-D4": -12.6, "LC-ωPBE-D3(BJ)": -16.1, "ωB97M-V in C-PCM": -16.6}}], "another_path": {"mechanism": "associative: the centre takes a new group, and the bond breaks afterwards", "points": ["the reactants' complex", {"point": "saddle 3", "what": "Between the two ends of its descents, Ge2–F5 forms and H16 moves from F5 to O7.", "unstable_mode_per_cm": "142i", "that_mode_mostly_changes": ["O7–H16", "Ge2–F5", "F5–H16"], "free_energy_at_25_C_kJ_per_mol": {"ωB97M-V": 11.9, "PBE0-D3(BJ)": 17.9, "r²SCAN-D4": 15.4, "LC-ωPBE-D3(BJ)": 17.1, "ωB97M-V in C-PCM": 4.6}, "energy_without_thermal_terms_by_ωB97M-V_kJ_per_mol": -36.6, "centre": "Ge2", "centre's_charge": 0.98, "centre's_neighbours": [{"atoms": "Ge2–Si4", "group": "SiH₃, which leaves", "length_ang": 2.388, "bond_order": 0.95, "charge": 0.48}, {"atoms": "Ge2–O1", "group": "OH", "length_ang": 1.814, "bond_order": 0.76, "charge": -0.83, "hydrogen_bonds_accepted": 1, "angle_from_the_leaving_atom": 118}, {"atoms": "Ge2–O3", "group": "OH₂", "length_ang": 1.977, "bond_order": 0.48, "charge": -0.7, "hydrogen_bonds_accepted": 0, "angle_from_the_leaving_atom": 100}, {"atoms": "Ge2–F5", "group": "F", "length_ang": 2.352, "bond_order": 0.17, "charge": -0.58, "hydrogen_bonds_accepted": 1, "angle_from_the_leaving_atom": 79}, {"atoms": "Ge2–H11", "group": "H", "length_ang": 1.523, "bond_order": 0.94, "charge": -0.07, "angle_from_the_leaving_atom": 130}], "other_changing_bonds": [{"atoms": "F5–H16", "length_ang": 1.135, "bond_order": 0.41}, {"atoms": "O7–H16", "length_ang": 1.215, "bond_order": 0.41}], "other_imaginary_modes_counted_as_real_per_cm": ["35i"]}, {"point": "intermediate 2", "what": "an adduct", "molecules": "GeSiH₇O₂F + H₃O⁺ + 3 H₂O", "free_energy_at_25_C_kJ_per_mol": {"ωB97M-V": -2.6, "PBE0-D3(BJ)": 4.3, "r²SCAN-D4": 1.9, "LC-ωPBE-D3(BJ)": 5.2, "ωB97M-V in C-PCM": -4.7}, "energy_without_thermal_terms_by_ωB97M-V_kJ_per_mol": -72.4, "centre": "Ge2", "centre's_charge": 1.03, "centre's_neighbours": [{"atoms": "Ge2–Si4", "group": "SiH₃, which leaves", "length_ang": 2.395, "bond_order": 0.94, "charge": 0.44}, {"atoms": "Ge2–O1", "group": "OH", "length_ang": 1.841, "bond_order": 0.69, "charge": -0.81, "hydrogen_bonds_accepted": 1, "angle_from_the_leaving_atom": 118}, {"atoms": "Ge2–O3", "group": "OH₂", "length_ang": 2.314, "bond_order": 0.24, "charge": -0.73, "hydrogen_bonds_accepted": 0, "angle_from_the_leaving_atom": 84}, {"atoms": "Ge2–F5", "group": "F", "length_ang": 1.882, "bond_order": 0.48, "charge": -0.61, "hydrogen_bonds_accepted": 1, "angle_from_the_leaving_atom": 99}, {"atoms": "Ge2–H11", "group": "H", "length_ang": 1.529, "bond_order": 0.92, "charge": -0.09, "angle_from_the_leaving_atom": 127}]}, {"point": "saddle 4", "what": "Between the two ends of its descents, Ge2–Si4 breaks, H17 moves from O6 to Si4 and H23 moves from O9 to O6.", "unstable_mode_per_cm": "1201i", "that_mode_mostly_changes": ["O6–H17", "Si4–H17"], "free_energy_at_25_C_kJ_per_mol": {"ωB97M-V": 178.8, "PBE0-D3(BJ)": 178.4, "r²SCAN-D4": 163.2, "LC-ωPBE-D3(BJ)": 186.7, "ωB97M-V in C-PCM": 176.8}, "energy_without_thermal_terms_by_ωB97M-V_kJ_per_mol": 121.7, "centre": "Ge2", "centre's_charge": 1.26, "centre's_neighbours": [{"atoms": "Ge2–Si4", "group": "SiH₄, which leaves", "length_ang": 2.66, "bond_order": 0.42, "charge": 0.58}, {"atoms": "Ge2–O1", "group": "OH", "length_ang": 1.794, "bond_order": 0.76, "charge": -0.82, "hydrogen_bonds_accepted": 1, "angle_from_the_leaving_atom": 135}, {"atoms": "Ge2–O3", "group": "OH₂", "length_ang": 2.069, "bond_order": 0.38, "charge": -0.71, "hydrogen_bonds_accepted": 0, "angle_from_the_leaving_atom": 92}, {"atoms": "Ge2–F5", "group": "F", "length_ang": 1.846, "bond_order": 0.5, "charge": -0.63, "hydrogen_bonds_accepted": 0, "angle_from_the_leaving_atom": 81}, {"atoms": "Ge2–H11", "group": "H", "length_ang": 1.522, "bond_order": 0.88, "charge": -0.07, "angle_from_the_leaving_atom": 103}], "other_changing_bonds": [{"atoms": "Si4–H17", "length_ang": 1.746, "bond_order": 0.42}, {"atoms": "O6–H17", "length_ang": 1.451, "bond_order": 0.21}]}, "the products' complex"], "barrier_at_25_C_kJ_per_mol": {"ωB97M-V": 181.4, "PBE0-D3(BJ)": 178.4, "r²SCAN-D4": 163.2, "LC-ωPBE-D3(BJ)": 186.7, "ωB97M-V in C-PCM": 185.4}}, "net_reaction": {"about": "That bond's reaction with the neutral reagent, between separate molecules in the continuum with no explicit water, each at 1 mol/L but for water, which is pure. Against eight measured equilibria, ωB97M-V's net reactions are 28 kJ/mol (109%) too favourable for the four in which HF replaces a borate's OH, and 6 (47%) off on average for the rest. Against the NBS tables (Wagman et al., J. Phys. Chem. Ref. Data 11, Suppl. 2, 1982), ωB97M-V in SMD hydrates a lone HF 14 kJ/mol (43%) too weakly, and a water 4 kJ/mol (16%) too strongly, which by itself makes the side with HF too high.", "smiles": "F + [OH][GeH]([OH])[SiH3] >> [OH][GeH]([OH])[F] + [SiH4]", "free_energy_at_25_C_kJ_per_mol": {"ωB97M-V": -70.3, "PBE0-D3(BJ)": -55.2, "r²SCAN-D4": -70.3, "LC-ωPBE-D3(BJ)": -62.8, "CCSD(T)": -62.6, "ωB97M-V in C-PCM": -67.5}, "energy_without_thermal_terms_by_ωB97M-V_kJ_per_mol": -62.1}, "other_saddles_or_held_points": {"about": "These are the structures' own B3LYP-D4 energies, with no thermal terms, above the reactants' complex. None is on the paths above.", "list": [{"between": ["the reactants' complex", "the products' complex"], "is_a_saddle": true, "energy_kJ_per_mol": 186.6, "changing_bonds_ang": ["Ge–Si 3.14", "Si–H 2.03", "O–H 1.56", "O–H 1.12", "O–H 1.02", "O–H 1.04", "O–H 1.51"]}]}, "starts_in_the_search": 8069, "series": ["Ge–SiH₃, with H or OH on the centre, in which what changes is the number of OH groups on the centre", "GeH(OH)₂–SiH₃ with each etchant"], "structures_ang": {"the separate cluster": ["O 0.679 1.794 0.522", "Ge 0.283 0.341 -0.503", "O 1.785 -0.688 -0.559", "Si -1.330 -0.910 0.736", "H 1.128 2.487 0.011", "H -0.002 0.835 -1.933", "H 2.411 -0.379 -1.233", "H -2.564 -0.099 0.873", "H -1.626 -2.170 0.012", "H -0.765 -1.211 2.075"], "the reactants' complex": ["O 1.707 -1.141 -0.661", "Ge 0.805 -0.257 -1.998", "O -0.964 -0.489 -1.591", "Si 1.427 2.048 -1.785", "F -1.815 -2.598 -0.829", "O 0.076 1.597 2.042", "O -1.862 1.384 0.053", "O 0.823 -0.894 1.731", "O -1.305 -2.288 1.819", "H 1.833 -2.085 -0.854", "H 1.008 -1.077 -3.276", "H -1.440 -1.700 -1.178", "H 0.365 2.882 -2.393", "H 1.580 2.350 -0.344", "H 2.714 2.236 -2.496", "H -1.320 0.220 -0.976", "H -0.227 1.812 2.940", "H 0.778 2.239 1.844", "H -1.173 -3.147 2.252", "H -1.983 2.241 -0.383", "H -1.199 1.544 0.763", "H 0.561 0.072 1.871", "H -0.036 -1.469 1.787", "H 1.192 -0.987 0.776", "H -1.543 -2.494 0.886"], "saddle 1": ["O -0.287 -1.176 1.407", "Ge 0.852 0.051 0.701", "O 0.967 -0.933 -1.065", "Si -0.142 2.107 0.002", "F 0.859 1.084 2.693", "O 3.002 -0.213 -2.571", "O -0.463 -0.461 3.858", "O -2.591 -0.981 0.028", "O -1.315 -0.793 -2.442", "H 3.786 -0.765 -2.418", "H 2.294 -0.293 1.050", "H 0.147 -0.899 -1.635", "H -0.471 2.042 -1.442", "H 0.824 3.200 0.261", "H -1.374 2.296 0.804", "H 0.165 0.375 3.437", "H -2.251 -0.873 -0.888", "H -0.580 -0.949 2.970", "H -1.415 0.039 -2.933", "H -1.334 -0.113 4.120", "H 3.295 0.692 -2.377", "H -3.056 -0.154 0.226", "H -1.168 -1.132 0.940", "H 1.748 -0.655 -1.639", "H -1.491 -1.496 -3.088"], "intermediate 1": ["O 0.186 1.396 1.638", "Ge -1.960 1.010 0.611", "O -1.498 -0.814 0.583", "Si -0.916 2.294 -1.113", "F -3.598 0.661 -0.142", "O 2.129 -0.370 0.893", "O -0.727 -1.652 -1.680", "O 0.210 -1.767 2.206", "O 1.854 -0.749 -1.816", "H 0.118 1.282 2.599", "H -2.401 1.337 2.032", "H -1.203 -1.162 -0.350", "H -0.803 3.686 -0.620", "H -1.761 2.237 -2.328", "H 0.421 1.716 -1.371", "H -1.249 -1.273 -2.404", "H 0.263 -2.732 2.124", "H 0.937 0.813 1.359", "H 2.485 -1.341 -2.258", "H 0.197 -1.323 -1.813", "H 1.039 -1.413 1.799", "H 1.930 0.098 -2.286", "H -0.828 -1.188 1.281", "H 3.055 -0.229 1.142", "H 2.121 -0.517 -0.084"], "saddle 2": ["O 1.426 -0.676 0.444", "Ge 0.832 -1.272 -1.148", "O -0.910 -0.945 -1.441", "Si 1.553 1.522 -2.520", "F 0.609 -2.946 -0.558", "O -1.990 0.489 0.565", "O -0.126 2.155 0.086", "O 0.651 -1.555 2.721", "O -1.654 -0.702 2.977", "H 1.695 0.257 0.449", "H 1.796 -1.412 -2.317", "H -1.034 -0.292 -2.152", "H 1.065 0.919 -3.814", "H 1.622 2.988 -2.878", "H 3.010 1.133 -2.539", "H -0.483 3.033 -0.143", "H -1.743 -0.152 -0.152", "H -2.881 0.811 0.351", "H -1.869 -0.274 2.107", "H 0.399 1.777 -0.785", "H -0.925 1.526 0.298", "H -0.370 -1.225 2.848", "H 0.663 -2.529 2.699", "H 0.972 -1.222 1.806", "H -2.307 -1.411 3.096"], "the products' complex": ["O -0.077 -0.561 -1.697", "Ge 0.273 1.179 -1.945", "O 1.058 1.718 -0.457", "Si -3.241 -0.516 -0.435", "F 1.523 1.190 -3.206", "O 1.176 -1.720 0.264", "O -0.160 -1.131 2.302", "O 3.125 0.045 0.292", "O -0.463 1.500 1.873", "H -0.485 -1.018 -2.451", "H -0.888 2.050 -2.377", "H 0.064 1.648 1.054", "H -4.638 -0.451 0.065", "H -3.252 -0.980 -1.844", "H -2.634 0.833 -0.356", "H -1.040 -1.541 2.267", "H 0.656 -1.367 -0.527", "H 1.993 -1.131 0.315", "H -0.050 2.061 2.547", "H -2.471 -1.467 0.401", "H 0.601 -1.508 1.124", "H 3.847 -0.084 -0.346", "H 3.556 0.231 1.142", "H 1.844 1.170 -0.208", "H -0.317 -0.149 2.204"], "saddle 3": ["O -1.044 -0.245 0.397", "Ge 0.476 0.602 -0.117", "O 0.722 -0.406 -1.799", "Si 0.276 2.819 -0.980", "F 0.357 1.852 1.872", "O 1.219 -2.944 -1.411", "O 0.275 0.509 3.798", "O -0.965 -1.534 2.783", "O -1.277 -0.082 -3.451", "H 0.906 -3.218 -0.533", "H 1.639 -0.076 0.595", "H 0.917 -1.389 -1.662", "H -1.005 3.376 -0.490", "H 0.288 2.764 -2.460", "H 1.426 3.605 -0.480", "H 0.312 1.230 2.821", "H -0.416 -2.329 2.694", "H -0.205 -0.336 3.500", "H -1.005 0.042 -4.375", "H -0.274 0.918 4.489", "H 2.171 -3.138 -1.406", "H -1.028 -1.150 1.871", "H -1.843 0.292 0.276", "H -0.037 -0.324 -2.463", "H -1.882 -0.841 -3.469"], "intermediate 2": ["O 0.955 -1.622 0.244", "Ge 1.927 -0.082 -0.021", "O 1.391 -0.449 -2.242", "Si 0.742 1.975 -0.335", "F 2.308 0.077 1.816", "O -2.085 0.422 1.546", "O 0.002 0.336 3.273", "O -1.535 -1.366 -0.165", "O -1.351 -0.502 -2.642", "H 1.115 -1.970 1.138", "H 3.348 -0.410 -0.484", "H 1.815 -1.245 -2.601", "H 1.596 2.838 -1.186", "H 0.517 2.615 0.981", "H -0.544 1.703 -1.014", "H 0.862 0.268 2.804", "H -1.819 -0.626 0.509", "H -1.333 0.412 2.199", "H -1.676 0.395 -2.827", "H 0.072 1.138 3.812", "H -2.883 0.222 2.061", "H -1.582 -0.999 -1.101", "H -0.529 -1.525 0.014", "H 0.430 -0.536 -2.454", "H -1.740 -1.069 -3.327"], "saddle 4": ["O -2.315 -0.147 0.389", "Ge -1.160 -0.590 -0.909", "O -0.351 1.311 -0.799", "Si 1.249 -1.717 -0.989", "F -1.664 -2.363 -0.805", "O 0.669 -0.803 1.671", "O 0.794 1.920 1.560", "O 1.166 1.870 -2.872", "O -1.696 -1.387 2.776", "H -2.308 0.808 0.570", "H -1.486 -0.346 -2.376", "H 0.245 1.568 -1.568", "H 0.893 -1.824 -2.422", "H 1.343 -3.031 -0.329", "H 2.411 -0.831 -0.782", "H 1.231 2.814 -3.089", "H 0.307 -0.967 0.276", "H 0.744 0.180 1.767", "H 0.096 1.585 0.047", "H 0.258 2.454 2.169", "H -2.104 -1.018 1.959", "H 2.084 1.581 -2.747", "H -0.151 -1.075 2.176", "H 1.671 2.337 1.551", "H -1.926 -2.329 2.777"]}, "run_times": ["search by a learned potential (OrbMol-v2) plus a model of solvation (25 atoms): 914 s on 32 vCPUs (AMD EPYC).", "convergence of saddles, with the descents to their ends, by B3LYP-D4 in C-PCM water, in PySCF, 5 runs (25 atoms): 600 to 1,281 s each on 8 vCPUs (AMD EPYC, Intel Xeon).", "relaxation of the lowest candidates by B3LYP-D4 in C-PCM water, in PySCF, 6 runs (25 atoms): 186 to 463 s each on 8 vCPUs (AMD EPYC, Intel Xeon).", "vibrations by B3LYP-D4 in C-PCM water, in PySCF, 8 runs (25 atoms): 687 to 1,033 s each on 16 vCPUs (AMD EPYC, Intel Xeon).", "def2-TZVPD single points in PySCF, in four functionals in SMD water, and in ωB97M-V also in C-PCM and a vacuum, 16 runs (2 to 25 atoms): 11 to 1,389 s each on 4 vCPUs (AMD EPYC, Intel Xeon).", "search by a learned potential (OrbMol-v2) plus a model of solvation, 4 runs (2 to 10 atoms): 11 to 291 s each on 4 vCPUs (AMD EPYC).", "relaxation of the lowest candidates by B3LYP-D4 in C-PCM water, in PySCF, 5 runs (2 to 15 atoms): 12 to 165 s each on 4 vCPUs (AMD EPYC, Intel Xeon).", "vibrations by B3LYP-D4 in C-PCM water, in PySCF, 5 runs (2 to 15 atoms): 7 to 311 s each on 4 vCPUs (AMD EPYC, Intel Xeon).", "search by a learned potential (OrbMol-v2) plus a model of solvation (15 atoms): 392 s on 16 vCPUs (AMD EPYC)."]}